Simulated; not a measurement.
{"formula": "Zn3Co3(AsO4)4", "space_group": "P2_1/c", "property": "effective masses", "method": {"name": "r²SCAN+U without spin–orbit coupling or phonons, as the bare bands' conductivity masses, averaged over each edge's carriers at 300 K", "program": "The DFT code and BoltzTraP2 26.3.1"}, "notes": ["A carrier's mass is the harmonic mean over directions.", "The distance to the next band is the least at one k-point, among the states within 0.1 eV of the edge.", "The moments are held in their order, which a real crystal may have lost at 300 K. Another order, even of nearly the same energy, can halve or double a heavy mass.", "These masses can depend strongly on the U, and with the same U two codes differed by a quarter in one of our tests. Real carriers in such a crystal may hop as small polarons, which are left out.", "The remaining notes are on the crystal's structure and ground state.", "In our tests on oxides, the gap in r²SCAN with a U missed measured ones by 0.5 eV on average, and was about as often too wide as too narrow.", "r²SCAN+U can choose the wrong magnetic order, or give one to a crystal that really has none."], "caution": "Some of these results are doubtful; see the notes after them.", "structure": {"cell": {"a": 8.401, "b": 5.209, "c": 15.549, "beta": 109.73}, "sites": [["Zn", "2a", 0, 0, 0], ["Zn", "4e", 0.2755, 0.0784, 0.2741], ["Co", "2d", 0.5, 0, 0.5], ["Co", "4e", 0.2246, 0.534, 0.3795], ["As", "4e", 0.0376, -0.0058, 0.6454], ["As", "4e", 0.4189, 0.53, 0.6062], ["O", "4e", 0.0066, 0.6737, 0.6256], ["O", "4e", 0.0934, 0.1712, 0.5715], ["O", "4e", 0.1487, 0.598, 0.8436], ["O", "4e", 0.1895, 0.0632, 0.7483], ["O", "4e", 0.2503, 0.5932, 0.5124], ["O", "4e", 0.3887, 0.5855, 0.704], ["O", "4e", 0.426, 0.2498, 0.8967], ["O", "4e", 0.4755, 0.7599, 0.9024]], "relaxed_in": "r²SCAN+U (U = 2.3 eV on Co)", "starting_structure": "a calculated one from the Materials Project"}, "values": {"electron_mass_mₑ": 0.4, "electron_masses_by_direction_mₑ": {"along b": 0.39, "at 11° from a": 0.4, "at 11° from the normal to the ab plane": 0.41}, "electron_density_of_states_mass_mₑ": 0.39, "effective_density_of_conduction_states_at_300_K_per_cm3": 6.1e+18, "distance_to_the_next_conduction_band_of_its_spin_eV": 0.41, "hole_mass_mₑ": 27, "hole_masses_by_direction_mₑ": {"along b": 16, "at 8° from c": 36, "at 8° from the normal to the bc plane": 47}, "hole_density_of_states_mass_mₑ": 14, "effective_density_of_valence_states_at_300_K_per_cm3": 1.3e+21, "distance_to_the_next_valence_band_of_its_spin_eV": 0.0}, "ground_state": {"method": "r²SCAN+U", "program": "dft", "energy_above_hull_meV_per_atom": 37, "magnetic_order": "antiferromagnetic"}, "notes_on_the_results": {"notes": ["The magnetic cell is twice as large as the crystal's primitive cell. That folds the bands, so the next band can be the same one, brought from another wavevector."], "on_the_method": {"known_error": "We have no test on magnets or on bands as narrow as its holes', whose masses depend strongly on the functional and the U, and whose real carriers often hop as small polarons."}}, "run_times": {"this_property": ["r²SCAN+U single point with band energies, 12 runs (104 atoms, 36 k-points, spin-polarised): from 2.8 min (bands at 1 k-point) to 39 min (bands at 104 k-points) on 16 vCPUs, summing to 4.3 h.", "BoltzTraP2, band interpolation and Boltzmann transport (104 atoms, 36 bands, 277 irreducible k-points): 11 s on 4 vCPUs (AMD EPYC).", "Together these used 68 vCPU-hours."]}}